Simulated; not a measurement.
{"formula": "Sr5NpN5", "space_group": "C2", "property": "effective masses", "method": {"name": "r²SCAN without spin–orbit coupling or phonons, as the bare bands' conductivity masses, averaged over each edge's carriers at 300 K", "program": "The DFT code and BoltzTraP2 26.3.1"}, "notes": ["A carrier's mass is the harmonic mean over directions.", "The distance to the next band is the least at one k-point, among the states within 0.1 eV of the edge.", "The masses are averaged over magnetic domains.", "The moments are held in their order, which a real crystal may have lost at 300 K. Another order, even of nearly the same energy, can halve or double a heavy mass.", "In reality an actinide's 5f bands are much changed by spin–orbit coupling and by correlation, which are left out, so the figures for any edge that is made of them are only a rough guide.", "The remaining notes are on the crystal's structure and ground state.", "A partly filled 5f shell has several states in r²SCAN, and a calculation can end in one that is up to 0.1 eV per atom above the lowest, with another gap and another ranking of the magnetic orders.", "The ground state's moments on neptunium are the spins alone, without the orbital moments that spin–orbit coupling brings. The real moments on neptunium, and their order, may be quite different, or they may vanish.", "r²SCAN puts the filled 5f levels of neptunium too high and the empty ones too low, so the real gap may be much wider than r²SCAN's.", "r²SCAN can choose the wrong magnetic order, or give one to a crystal that really has none."], "caution": "Some of these results are doubtful; see the notes after them.", "structure": {"cell": {"a": 11.64, "b": 5.275, "c": 7.319, "beta": 108.68}, "sites": [["Sr", "2a", 0, 0, 0], ["Sr", "4c", 0.1695, 0.5015, 0.3458], ["Sr", "4c", 0.1756, 0.5037, 0.8125], ["Np", "2b", 0, 0.9873, 0.5], ["N", "2b", 0, 0.5672, 0.5], ["N", "4c", 0.1411, 0.0052, 0.782], ["N", "4c", 0.137, 0.0025, 0.358]], "relaxed_in": "r²SCAN", "starting_structure": "a calculated one from the Alexandria database"}, "values": {"electron_mass_mₑ": 1.5, "electron_masses_by_direction_mₑ": {"along b": 0.64, "at 10° from [10−1]": 3.1, "at 17° from [101]": 14}, "electron_density_of_states_mass_mₑ": 2.4, "effective_density_of_conduction_states_at_300_K_per_cm3": 9.1e+19, "distance_to_the_next_conduction_band_of_its_spin_eV": 0.24, "hole_mass_mₑ": 3.8, "hole_masses_by_direction_mₑ": {"along [10−1]": 2.3, "at 26° from [101]": 5.4, "along b": 6.5}, "hole_density_of_states_mass_mₑ": 7.1, "effective_density_of_valence_states_at_300_K_per_cm3": 4.7e+20, "distance_to_the_next_valence_band_of_its_spin_eV": 0.08}, "ground_state": {"method": "r²SCAN", "program": "dft", "energy_above_hull_meV_per_atom": 40, "magnetic_order": "antiferromagnetic"}, "notes_on_the_results": {"notes": ["The magnetic cell is twice as large as the crystal's primitive cell. That folds the bands, so the next band can be the same one, brought from another wavevector."], "on_the_method": {"known_error": "We have no test on magnets or on bands as narrow as its holes', whose masses depend strongly on the functional, and whose real carriers often hop as small polarons."}}, "run_times": {"this_property": ["r²SCAN single point with band energies, 6 runs (22 atoms, 96 k-points, spin-polarised): from 70 s (bands at 1 k-point) to 7.3 min (bands at 288 k-points) on 16 vCPUs, summing to 21 min.", "BoltzTraP2, band interpolation and Boltzmann transport (22 atoms, 18 bands, 582 irreducible k-points): 18 s on 4 vCPUs (AMD EPYC).", "Together these used 5.7 vCPU-hours."]}}